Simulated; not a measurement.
{"material": "TiCr₂ on ZnSe(001)", "family": "metallic compounds on III–V and II–VI semiconductors", "design": {"semiconductor": "ZnSe", "face": "(001)", "contact": "TiCr2"}, "name": "TiCr₂ on ZnSe(001)", "semiconductor": "ZnSe", "semiconductor_face": "(001)", "contact": "TiCr2", "contact_structure": "relaxed from COD 1525361", "contact_space_group": "P6_3/mmc", "spin": "none, so any magnetic order is left out", "terminating_element": null, "segregated_element": null, "method": "Periodic cells of alternating semiconductor and contact, each with two interfaces and its own orientation of the contact, which takes the strain. The learned potential PET-MAD chose each cell's endings and arrangement. Our DFT code then relaxed all but the semiconductor's middle in r²SCAN (PAW, 480 eV). A barrier joins r²SCAN's Fermi level to the bulk's HSE06 band edges through the electrostatic potential in that middle, with spin–orbit coupling in the valence edge. It and the interface energy are means of the cell's two interfaces. The interface energy is against the bulk semiconductor and the strained contact, whose strain energy is the learned potential's, at the chemical potentials given, which are in the middle of any range that is left free, and against the pure element for any added atoms. That with no reservoir has each cell at the potentials that favour it least, of those that the two crystals allow. A relaxation has settled once its forces are under 0.12 eV/Å and the next step promises under 0.03 eV, or once they are under 0.35 eV/Å and two steps have gained under 0.03 eV.", "check_against_measurements": {"summary": "This method failed its comparison with measurements on such contacts. Against 47 published barriers of cleanly laid contacts on III–V crystals, nearly all pure metals and two on an antimony-covered face, it was 0.30 eV off (root mean square), and 0.19 eV too low on average. The difference between two contacts on one crystal was 0.22 eV off, which is worse than the 0.17 eV of predicting none, though the difference between two semiconductors under one metal did beat that. These compounds, the ordered alloys and interface energies are unchecked. So these values are this method's, and aren't known to be a real contact's.", "properties": {}}, "notes": ["with one cell, the barrier is that of the arrangement found, and another search could give a different one", "every interface is clean and at 0 K; the search lets the outer 3 to 4 Å of each crystal mix, which for a reactive metal can take up most or all of the contact, as that may be only 11 Å thick", "the search is short and can miss the lowest arrangement, and the barriers have no image lowering or band bending", "the k-mesh is shifted to leave out the zone's centre, so states at a band's very edge aren't sampled; a negative barrier means that the Fermi level lies in the band, and its size is rough", "VASP supplied the band edges' small steps from the k-mesh to the true extrema, and the spin–orbit shift", "the comparison with measurements above has no II–VI crystal; in a separate one, electron barriers on ZnS, ZnTe and CdTe were nearly 0.4 eV too low"], "caution": "Some of these results are doubtful; see the notes after them.", "electron_barrier_eV": 0.99, "hole_barrier_eV": 1.3, "hse06_band_gap_eV": 2.29, "interface_energy_J_per_m2": 0.32, "interface_energy_with_no_reservoir_J_per_m2": 0.98, "values_are": "means over the cells", "cells_without_a_result": 0, "barrier_standard_error_eV": 0.14, "barrier_standard_error_is": "from the 0.14 eV by which such a contact's cells usually scatter", "chemical_potentials_against_the_elements_eV": {"Zn": -0.85, "Se": -0.85, "Ti": -0.12, "Cr": -0.06}, "cells": [{"contact_face": "(0001)", "contact_strains_percent": [-1.0, -4.7], "area_angstrom2": 96.3, "formula": "Cr65Se54Ti42Zn46", "electron_barrier_eV": 0.99, "hole_barrier_eV": 1.3, "interface_energy_J_per_m2": 0.32, "k_mesh": [4, 2, 1], "largest_force_eV_per_angstrom": 0.141, "relaxation_settled": true, "thickest_mixed_layer_angstrom": 1.1, "contact_atoms": 107, "contact_atoms_over_3.6_angstrom_from_the_semiconductors": 75, "structure_from_the_learned_potential": {"lattice_angstrom": [[-8.015, 0.0, 0.0], [-4.007, -12.022, 0.0], [-3.882, -1.292, 38.297]], "species": ["Cr", "Cr", "Cr", "Cr", "Cr", "Cr", "Cr", "Cr", "Cr", "Cr", "Cr", "Cr", "Cr", "Cr", "Cr", "Ti", "Ti", "Ti", "Ti", "Ti", "Cr", "Cr", "Cr", "Cr", "Cr", "Ti", "Ti", "Ti", "Ti", "Ti", "Se", "Se", "Se", "Se", "Se", "Se", "Zn", "Ti", "Zn", "Zn", "Zn", "Zn", "Se", "Se", "Se", "Se", "Se", "Se", "Zn", "Zn", "Zn", "Zn", "Zn", "Zn", "Se", "Se", "Se", "Se", "Se", "Se", "Zn", "Zn", "Zn", "Zn", "Zn", "Zn", "Se", "Se", "Se", "Se", "Se", "Se", "Zn", "Zn", "Zn", "Zn", "Zn", "Zn", "Se", "Se", "Se", "Se", "Se", "Se", "Zn", "Zn", "Zn", "Zn", "Zn", "Zn", "Se", "Se", "Se", "Se", "Se", "Se", "Zn", "Zn", "Zn", "Zn", "Zn", "Zn", "Se", "Se", "Se", "Se", "Se", "Se", "Zn", "Zn", "Zn", "Zn", "Zn", "Zn", "Se", "Se", "Se", "Se", "Se", "Se", "Zn", "Zn", "Ti", "Zn", "Se", "Zn", "Zn", "Se", "Se", "Se", "Se", "Se", "Ti", "Ti", "Ti", "Ti", "Ti", "Cr", "Cr", "Cr", "Cr", "Cr", "Ti", "Ti", "Ti", "Ti", "Ti", "Cr", "Cr", "Cr", "Cr", "Cr", "Cr", "Cr", "Cr", "Cr", "Cr", "Cr", "Cr", "Cr", "Cr", "Cr", "Ti", "Ti", "Ti", "Ti", "Ti", "Cr", "Cr", "Cr", "Cr", "Cr", "Ti", "Ti", "Ti", "Ti", "Ti", "Cr", "Cr", "Cr", "Cr", "Cr", "Cr", "Cr", "Cr", "Cr", "Cr", "Cr", "Cr", "Cr", "Cr", "Cr", "Ti", "Ti", "Ti", "Ti", "Ti", "Cr", "Cr", "Cr", "Cr", "Cr", "Ti", "Ti", "Ti", "Ti", "Ti"], "cartesian_positions_angstrom": [[-9.267, -3.727, -15.254], [-7.222, -2.424, -15.203], [-5.254, -3.597, -15.214], [-1.228, -1.201, -15.178], [-5.234, -8.415, -15.144], [-7.221, -7.255, -15.17], [-5.242, -6.056, -15.167], [-5.246, -1.235, -15.143], [-3.221, -4.882, -15.148], [-3.195, -0.029, -15.119], [-5.229, -10.866, -15.08], [-9.248, -8.521, -15.105], [-9.256, -6.087, -15.118], [-11.212, -9.669, -15.062], [-9.245, -10.858, -15.066], [-3.196, -2.476, -13.876], [-7.238, -4.828, -13.785], [-7.189, -9.622, -13.64], [-3.202, -7.258, -13.615], [-7.228, -0.035, -13.501], [-8.663, -2.618, -13.282], [-4.664, -9.464, -13.04], [-4.56, -4.602, -13.09], [-8.567, -7.306, -13.001], [-4.535, -0.192, -12.939], [-5.893, -7.12, -12.811], [-6.002, -2.477, -12.771], [-1.88, -4.826, -12.69], [-1.93, -0.137, -12.644], [-9.841, -9.715, -12.64], [-3.782, -2.233, -11.455], [-7.696, -5.695, -11.368], [-7.73, -10.687, -11.279], [-4.025, -6.018, -11.251], [-3.842, -10.432, -11.114], [-8.145, -1.785, -11.203], [-10.074, -7.48, -10.961], [-7.474, -8.302, -10.936], [-6.034, -0.435, -10.859], [-9.983, -9.964, -9.378], [-2.071, -2.024, -9.41], [-5.868, -5.901, -9.414], [-6.083, -8.132, -8.619], [-1.978, -4.197, -8.581], [-5.977, -3.762, -8.551], [-6.002, -11.881, -8.517], [-9.947, -12.123, -8.428], [-10.037, -7.801, -8.461], [-7.994, -3.991, -7.174], [-3.973, -3.991, -7.164], [-8.081, -0.069, -7.089], [-3.865, -0.047, -7.028], [-4.079, -8.014, -7.044], [-7.967, -7.971, -7.027], [-8.007, -5.972, -5.673], [-8.012, -2.031, -5.663], [-4.026, -5.998, -5.694], [-3.997, -2.037, -5.649], [-8.023, -10.01, -5.68], [-4.005, -10.037, -5.701], [-6.011, -10.018, -4.25], [-6.011, -6.011, -4.25], [-10.018, -10.018, -4.25], [-2.004, -6.011, -4.25], [-2.004, -2.004, -4.25], [-6.011, -2.004, -4.25], [-6.011, -8.014, -2.834], [-6.011, -4.007, -2.834], [-10.018, -8.014, -2.834], [-2.004, -4.007, -2.834], [-2.004, 0.0, -2.834], [-6.011, 0.0, -2.834], [0.0, 0.0, -1.417], [-4.007, -8.014, -1.417], [-4.007, 0.0, -1.417], [-8.014, -8.014, -1.417], [-8.014, -4.007, -1.417], [-4.007, -4.007, -1.417], [-4.007, -10.018, 0.0], [-4.007, -6.011, 0.0], [-8.014, -10.018, 0.0], [-8.014, -6.011, 0.0], [-8.014, -2.004, 0.0], [-4.007, -2.004, 0.0], [-6.011, -2.004, 1.417], [-10.018, -10.018, 1.417], [-2.004, -2.004, 1.417], [-6.011, -10.018, 1.417], [-6.011, -6.011, 1.417], [-2.004, -6.011, 1.417], [-6.011, 0.0, 2.834], [-10.018, -8.014, 2.834], [-2.004, 0.0, 2.834], [-6.011, -8.014, 2.834], [-6.011, -4.007, 2.834], [-2.004, -4.007, 2.834], [-4.007, -4.007, 4.25], [-4.007, 0.0, 4.25], [-8.014, -4.007, 4.25], [0.0, 0.0, 4.25], [-4.007, -8.014, 4.25], [-8.014, -8.014, 4.25], [-3.995, -1.973, 5.682], [-8.001, -10.035, 5.698], [-8.016, -1.981, 5.734], [-4.014, -10.058, 5.694], [-4.02, -6.01, 5.598], [-8.018, -6.01, 5.66], [-5.978, -6.006, 7.0], [-2.044, -6.004, 7.025], [-5.981, -1.898, 7.1], [-10.011, -9.944, 7.095], [-6.005, -10.234, 7.137], [-2.023, -1.984, 7.183], [-5.93, -8.061, 8.351], [-2.294, -4.048, 8.434], [-5.909, -3.992, 8.414], [-10.326, -7.971, 8.444], [-9.783, -11.962, 8.676], [-1.957, -0.044, 8.754], [-8.152, -7.866, 9.171], [-8.152, -4.118, 9.216], [-3.893, -0.082, 10.423], [-5.627, -7.955, 10.754], [-7.684, -6.044, 10.859], [-5.699, -4.092, 10.856], [-10.66, -11.854, 10.965], [-7.821, -9.643, 11.156], [-3.758, -9.713, 11.209], [-3.594, -2.389, 11.233], [-7.844, -2.528, 11.271], [-3.326, -5.973, 11.569], [-5.793, -10.861, 12.613], [-1.779, -3.819, 12.653], [-9.843, -8.506, 12.666], [-5.704, -1.498, 12.7], [-5.809, -6.119, 12.742], [-8.535, -11.078, 12.928], [-4.366, -3.923, 12.977], [-8.54, -6.155, 13.041], [-4.475, -8.336, 13.02], [-0.483, -1.15, 13.035], [-3.048, -1.295, 13.555], [-7.111, -8.536, 13.566], [-11.111, -10.964, 13.56], [-7.08, -3.762, 13.594], [-3.084, -6.159, 13.979], [-9.117, -9.77, 15.037], [-7.094, -10.937, 15.035], [-5.104, -0.183, 15.051], [-5.128, -9.747, 15.058], [-1.094, -2.533, 15.062], [-7.077, -1.344, 15.064], [-7.12, -6.145, 15.098], [-5.09, -2.536, 15.075], [-1.112, -0.066, 15.072], [-3.056, -3.714, 15.124], [-9.103, -4.902, 15.14], [-9.107, -7.406, 15.139], [-3.072, -8.581, 15.139], [-5.135, -4.963, 15.162], [-5.153, -7.324, 15.165], [-7.098, -3.73, 16.602], [-3.08, -1.322, 16.588], [-11.1, -10.967, 16.587], [-7.106, -8.57, 16.604], [-3.088, -6.152, 16.709], [-8.437, -6.153, 17.121], [-4.435, -3.727, 17.108], [-8.434, -1.33, 17.077], [-8.435, -10.966, 17.073], [-4.439, -8.573, 17.113], [-1.764, -3.722, 17.608], [-5.766, -1.33, 17.589], [-5.772, -10.961, 17.587], [-9.776, -8.578, 17.612], [-5.789, -6.154, 17.629], [-7.764, -2.546, 19.111], [-3.754, -0.15, 19.127], [-3.755, -9.796, 19.127], [-7.765, -7.394, 19.131], [-3.762, -4.963, 19.129], [-5.803, -3.731, 19.114], [-1.787, -1.322, 19.124], [-9.8, -10.964, 19.122], [-5.8, -8.569, 19.134], [-9.806, -6.15, 19.132], [-7.77, -4.917, 19.118], [-3.753, -2.495, 19.12], [-7.763, -0.116, 19.123], [-7.762, -9.752, 19.13], [-3.761, -7.344, 19.136], [-1.769, -3.72, 20.629], [-5.768, -1.322, 20.651], [-5.77, -10.964, 20.668], [-9.776, -8.572, 20.641], [-5.785, -6.165, 20.642], [-8.444, -6.156, 21.133], [-4.433, -3.728, 21.118], [-8.441, -1.322, 21.166], [-8.435, -10.961, 21.178], [-4.435, -8.572, 21.157], [-7.104, -3.729, 21.578], [-3.088, -1.311, 21.683], [-11.099, -10.964, 21.657], [-7.095, -8.571, 21.661], [-3.093, -6.155, 21.598]]}, "structure_relaxed_in_r2scan": {"lattice_angstrom": [[-8.015, 0.0, 0.0], [-4.007, -12.022, 0.0], [-3.886, -1.309, 38.299]], "species": ["Cr", "Cr", "Cr", "Cr", "Cr", "Cr", "Cr", "Cr", "Cr", "Cr", "Cr", "Cr", "Cr", "Cr", "Cr", "Ti", "Ti", "Ti", "Ti", "Ti", "Cr", "Cr", "Cr", "Cr", "Cr", "Ti", "Ti", "Ti", "Ti", "Ti", "Se", "Se", "Se", "Se", "Se", "Se", "Zn", "Ti", "Zn", "Zn", "Zn", "Zn", "Se", "Se", "Se", "Se", "Se", "Se", "Zn", "Zn", "Zn", "Zn", "Zn", "Zn", "Se", "Se", "Se", "Se", "Se", "Se", "Zn", "Zn", "Zn", "Zn", "Zn", "Zn", "Se", "Se", "Se", "Se", "Se", "Se", "Zn", "Zn", "Zn", "Zn", "Zn", "Zn", "Se", "Se", "Se", "Se", "Se", "Se", "Zn", "Zn", "Zn", "Zn", "Zn", "Zn", "Se", "Se", "Se", "Se", "Se", "Se", "Zn", "Zn", "Zn", "Zn", "Zn", "Zn", "Se", "Se", "Se", "Se", "Se", "Se", "Zn", "Zn", "Zn", "Zn", "Zn", "Zn", "Se", "Se", "Se", "Se", "Se", "Se", "Zn", "Zn", "Ti", "Zn", "Se", "Zn", "Zn", "Se", "Se", "Se", "Se", "Se", "Ti", "Ti", "Ti", "Ti", "Ti", "Cr", "Cr", "Cr", "Cr", "Cr", "Ti", "Ti", "Ti", "Ti", "Ti", "Cr", "Cr", "Cr", "Cr", "Cr", "Cr", "Cr", "Cr", "Cr", "Cr", "Cr", "Cr", "Cr", "Cr", "Cr", "Ti", "Ti", "Ti", "Ti", "Ti", "Cr", "Cr", "Cr", "Cr", "Cr", "Ti", "Ti", "Ti", "Ti", "Ti", "Cr", "Cr", "Cr", "Cr", "Cr", "Cr", "Cr", "Cr", "Cr", "Cr", "Cr", "Cr", "Cr", "Cr", "Cr", "Ti", "Ti", "Ti", "Ti", "Ti", "Cr", "Cr", "Cr", "Cr", "Cr", "Ti", "Ti", "Ti", "Ti", "Ti"], "cartesian_positions_angstrom": [[-9.27, -3.708, -15.243], [-7.232, -2.409, -15.187], [-5.262, -3.606, -15.186], [-1.233, -1.186, -15.186], [-5.236, -8.405, -15.132], [-7.216, -7.244, -15.155], [-5.248, -6.036, -15.143], [-5.254, -1.237, -15.166], [-3.22, -4.87, -15.153], [-3.191, -0.026, -15.152], [-5.226, -10.85, -15.112], [-9.247, -8.493, -15.102], [-9.261, -6.062, -15.128], [-11.207, -9.647, -15.074], [-9.226, -10.842, -15.079], [-3.222, -2.451, -13.901], [-7.25, -4.845, -13.751], [-7.18, -9.627, -13.662], [-3.227, -7.215, -13.624], [-7.21, 0.0, -13.604], [-8.664, -2.648, -13.266], [-4.65, -9.431, -13.049], [-4.588, -4.559, -13.048], [-8.609, -7.32, -13.025], [-4.566, -0.202, -13.012], [-5.925, -7.128, -12.804], [-6.015, -2.424, -12.806], [-1.912, -4.817, -12.731], [-1.912, -0.129, -12.764], [-9.821, -9.728, -12.635], [-3.821, -2.437, -11.471], [-7.74, -5.747, -11.335], [-7.653, -10.754, -11.334], [-4.066, -6.068, -11.233], [-3.853, -10.42, -11.122], [-8.128, -1.802, -11.197], [-10.148, -7.535, -10.983], [-7.531, -8.338, -10.91], [-6.01, -0.412, -10.891], [-9.831, -9.895, -9.514], [-2.044, -2.049, -9.344], [-5.911, -5.944, -9.389], [-6.096, -8.186, -8.607], [-1.982, -4.22, -8.536], [-5.986, -3.795, -8.522], [-5.986, -11.89, -8.51], [-9.92, -12.045, -8.463], [-10.042, -7.776, -8.46], [-7.995, -3.998, -7.146], [-3.984, -4.004, -7.14], [-8.042, -0.046, -7.107], [-3.867, -0.04, -7.036], [-4.07, -8.02, -7.06], [-7.979, -7.982, -7.026], [-8.007, -5.984, -5.653], [-8.006, -2.016, -5.659], [-4.025, -6.012, -5.674], [-3.998, -2.031, -5.643], [-8.02, -10.015, -5.665], [-4.006, -10.032, -5.691], [-6.011, -10.018, -4.25], [-6.011, -6.011, -4.25], [-10.018, -10.018, -4.25], [-2.004, -6.011, -4.25], [-2.004, -2.004, -4.25], [-6.011, -2.004, -4.25], [-6.011, -8.014, -2.834], [-6.011, -4.007, -2.834], [-10.018, -8.014, -2.834], [-2.004, -4.007, -2.834], [-2.004, 0.0, -2.834], [-6.011, 0.0, -2.834], [0.0, 0.0, -1.417], [-4.007, -8.014, -1.417], [-4.007, 0.0, -1.417], [-8.014, -8.014, -1.417], [-8.014, -4.007, -1.417], [-4.007, -4.007, -1.417], [-4.007, -10.018, 0.0], [-4.007, -6.011, 0.0], [-8.014, -10.018, 0.0], [-8.014, -6.011, 0.0], [-8.014, -2.004, 0.0], [-4.007, -2.004, 0.0], [-6.011, -2.004, 1.417], [-10.018, -10.018, 1.417], [-2.004, -2.004, 1.417], [-6.011, -10.018, 1.417], [-6.011, -6.011, 1.417], [-2.004, -6.011, 1.417], [-6.011, 0.0, 2.834], [-10.018, -8.014, 2.834], [-2.004, 0.0, 2.834], [-6.011, -8.014, 2.834], [-6.011, -4.007, 2.834], [-2.004, -4.007, 2.834], [-4.007, -4.007, 4.25], [-4.007, 0.0, 4.25], [-8.014, -4.007, 4.25], [0.0, 0.0, 4.25], [-4.007, -8.014, 4.25], [-8.014, -8.014, 4.25], [-3.986, -1.973, 5.673], [-8.002, -10.037, 5.693], [-8.014, -1.977, 5.725], [-4.015, -10.06, 5.688], [-4.011, -6.011, 5.594], [-7.999, -6.011, 5.66], [-5.963, -6.012, 7.019], [-2.031, -6.008, 7.021], [-5.975, -1.883, 7.095], [-10.014, -9.962, 7.104], [-6.009, -10.236, 7.142], [-2.02, -1.983, 7.188], [-5.893, -8.074, 8.373], [-2.28, -4.054, 8.434], [-5.857, -3.973, 8.41], [-10.326, -7.974, 8.433], [-9.829, -11.967, 8.674], [-1.953, -0.045, 8.757], [-8.142, -7.878, 9.127], [-8.116, -4.125, 9.147], [-3.878, -0.075, 10.408], [-5.703, -8.005, 10.808], [-7.652, -6.038, 10.833], [-5.742, -4.058, 10.876], [-10.679, -11.87, 10.984], [-7.874, -9.639, 11.136], [-3.777, -9.727, 11.211], [-3.634, -2.389, 11.233], [-7.888, -2.515, 11.25], [-3.243, -6.034, 11.545], [-5.805, -10.861, 12.628], [-1.78, -3.792, 12.709], [-9.869, -8.504, 12.717], [-5.698, -1.477, 12.728], [-5.839, -6.096, 12.736], [-8.538, -11.136, 12.905], [-4.405, -3.93, 12.997], [-8.624, -6.118, 13.01], [-4.485, -8.324, 13.026], [-0.476, -1.112, 13.036], [-3.056, -1.307, 13.559], [-7.114, -8.553, 13.575], [-11.116, -10.934, 13.575], [-7.106, -3.724, 13.62], [-3.125, -6.132, 13.964], [-9.123, -9.758, 15.032], [-7.107, -10.937, 15.029], [-5.108, -0.16, 15.058], [-5.139, -9.758, 15.063], [-1.108, -2.532, 15.063], [-7.085, -1.341, 15.07], [-7.12, -6.142, 15.077], [-5.099, -2.521, 15.068], [-1.116, -0.07, 15.057], [-3.068, -3.708, 15.123], [-9.112, -4.908, 15.122], [-9.124, -7.396, 15.121], [-3.082, -8.563, 15.126], [-5.152, -4.945, 15.139], [-5.162, -7.325, 15.13], [-7.097, -3.73, 16.602], [-3.082, -1.321, 16.587], [-11.1, -10.959, 16.591], [-7.104, -8.563, 16.6], [-3.091, -6.143, 16.697], [-8.424, -6.153, 17.1], [-4.431, -3.723, 17.112], [-8.428, -1.331, 17.078], [-8.428, -10.957, 17.074], [-4.432, -8.57, 17.105], [-1.755, -3.73, 17.605], [-5.761, -1.326, 17.582], [-5.767, -10.96, 17.586], [-9.771, -8.568, 17.61], [-5.777, -6.153, 17.611], [-7.755, -2.555, 19.11], [-3.74, -0.155, 19.114], [-3.752, -9.79, 19.13], [-7.756, -7.391, 19.123], [-3.747, -4.967, 19.13], [-5.79, -3.739, 19.11], [-1.775, -1.33, 19.117], [-9.791, -10.961, 19.116], [-5.786, -8.568, 19.126], [-9.793, -6.155, 19.125], [-7.754, -4.924, 19.113], [-3.742, -2.502, 19.112], [-7.752, -0.106, 19.113], [-7.75, -9.743, 19.13], [-3.746, -7.34, 19.131], [-1.761, -3.733, 20.63], [-5.765, -1.324, 20.627], [-5.765, -10.958, 20.67], [-9.769, -8.568, 20.649], [-5.773, -6.164, 20.632], [-8.438, -6.164, 21.132], [-4.427, -3.731, 21.122], [-8.434, -1.327, 21.144], [-8.426, -10.966, 21.166], [-4.426, -8.567, 21.158], [-7.109, -3.741, 21.571], [-3.083, -1.311, 21.652], [-11.097, -10.96, 21.645], [-7.096, -8.569, 21.661], [-3.093, -6.159, 21.61]]}}], "notes_on_the_results": {"notes": ["in cell 1 the two interfaces together are rich in the semiconductor's anions, as the search could choose among a face's endings and add atoms; a real contact with fewer to draw on could have another barrier", "the search could add or remove atoms at the chemical potentials given, as if from a reservoir, and the interface energy includes what that gained; had the two crystals been their only source, with pure elements left over, the same cells would give 0.98 J/m², or less if those elements reacted in turn", "the calculated gap is 0.2 to 0.4 eV narrower than the measured one"]}, "run_times": ["structure search with the learned potential PET-MAD (207 atoms): 1,497 s on 16 vCPUs (AMD EPYC).", "r²SCAN relaxation in our DFT code (207 atoms): 917 s on 60 vCPUs (AMD EPYC).", "r²SCAN single point in our DFT code (207 atoms): 394 s on 60 vCPUs (AMD EPYC)."]}